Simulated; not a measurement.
{"formula": "Cs2AgBiCl6", "space_group": "Fm-3m", "property": "the gap in a hybrid whose exact exchange follows the crystal's screening at every distance", "method": {"name": "a range-separated dielectric-dependent hybrid, starting from the crystal as relaxed in r²SCAN+rVV10", "program": "dft", "run_in": "DD-RSH-CAM with spin–orbit coupling", "in_general": "DD-RSH-CAM (Chen et al., 2018, Phys. Rev. Materials 2, 073803) has full exact exchange at short range, and at long range a share 1/ε∞, by r²SCAN. Elements beyond Ni bring spin–orbit coupling, except beside some lanthanides. Zero-point motion is omitted. On 37 semiconductors without O or Cu, at measured cells, its mean error was 0.16 eV, and plain HSE06's 0.22. Many oxides' gaps are 0.5 to 1 eV too wide. The DFT code gives the permittivity, the screening and the levels. Our own scripts fit the range, and find the band edges, taking levels between the k-mesh's points from a like hybrid of shorter range."}, "notes": ["The share at long range is the inverse of the electronic permittivity, which by perturbation theory in r²SCAN is 3.88."], "structure": {"cell": {"a": 10.719}, "sites": [["Cs", "8c", 0.25, 0.25, 0.25], ["Ag", "4a", 0, 0, 0], ["Bi", "4b", 0.5, 0.5, 0.5], ["Cl", "24e", 0.2486, 0, 0]], "relaxed_in": "r²SCAN+rVV10", "starting_structure": "a measured one from the Crystallography Open Database"}, "values": {"band_gap_by_DD-RSH-CAM_in_eV": 3.55, "excess_of_the_least_direct_gap_over_the_band_gap_by_DD-RSH-CAM_in_eV": 0.52, "electronic_permittivity_by_r²SCAN": 3.88, "inverse_range_of_the_screening_in_Å⁻¹": 1.19}, "notes_on_the_results": {"notes": ["The DFT code calculated the crystal as relaxed in r²SCAN+rVV10, with no atom moved, and made its orbitals self-consistent in the dielectric-dependent hybrid DD-RSH-CAM. Here its share of exact exchange falls from 100% at short range to 25.8% at long range, and the rest is PBE's. The share is half way down when two electrons are 0.40 Å apart.", "The inverse range, μ = 1.19 Å⁻¹, is fitted to the screening, as calculated at 1242 wavevectors in the random-phase approximation on r²SCAN's bands.", "Band gap in DD-RSH-CAM, with spin–orbit coupling: 3.55 eV, indirect, from X to Γ. The least direct gap is 4.07 eV, at X. Without the coupling the band gap is 4.05 eV."]}, "run_times": {"this_calculation": ["r²SCAN DFPT permittivity and Born charges with their ground state (10 atoms, 3×3×3 k-mesh, 4×4×4 k-mesh for the field's response in a reduced basis): 2.9 min on 4 vCPUs (Intel Xeon).", "RPA@r²SCAN dielectric matrix at one q-point with its ground state (10 atoms, 1 k-point, 1,285 empty bands, 150 eV screening cutoff): 28 s on 16 vCPUs (AMD EPYC).", "DD-RSH-CAM single point (10 atoms, 3×3×3 k-mesh): 16 s on 16 vCPUs (AMD EPYC).", "DD-RSH-CAM's screened stand-in single point with band energies (10 atoms, 3×3×3 k-mesh, bands at 4 k-points): 46 s on 16 vCPUs (Intel Xeon).", "r²SCAN+SOC single point with band energies (10 atoms, 3×3×3 k-mesh, with a search for the band edges over many further k-points): 38 s on 16 vCPUs (AMD EPYC).", "DD-RSH-CAM+SOC single point (10 atoms, 3×3×3 k-mesh): 90 s on 16 vCPUs (AMD EPYC).", "DD-RSH-CAM's screened stand-in+SOC single point with band energies (10 atoms, 3×3×3 k-mesh, bands at 3 k-points): 2.0 min on 16 vCPUs (AMD EPYC).", "Together these used 1.7 vCPU-hours."]}}